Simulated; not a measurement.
{"formula": "Rb3Ag2ZnF9", "space_group": "P-3m1", "property": "effective masses", "method": {"name": "r²SCAN without spin–orbit coupling or phonons, as the bare bands' conductivity masses, averaged over each edge's carriers at 300 K", "program": "The DFT code and BoltzTraP2 26.3.1", "known_error": "Our tests don't cover masses that fail their checks, or that are from a gap under 0.1 eV."}, "notes": ["The remaining notes are on the crystal's structure and ground state.", "r²SCAN can choose the wrong magnetic order, or give one to a crystal that really has none."], "caution": "Some of these results are doubtful; see the notes after them.", "structure": {"cell": {"a": 6.039, "c": 7.406}, "sites": [["Rb", "1a", 0, 0, 0], ["Rb", "2d", "1/3", "2/3", 0.3354], ["Ag", "2d", "1/3", "2/3", 0.8253], ["Zn", "1b", 0, 0, 0.5], ["F", "3e", 0.5, 0, 0], ["F", "6i", 0.1575, 0.8425, 0.6568]], "relaxed_in": "r²SCAN", "starting_structure": "a calculated one from the Alexandria database"}, "values": {"electron_mass_mₑ": null, "hole_mass_mₑ": null}, "ground_state": {"method": "r²SCAN", "program": "dft", "energy_above_hull_meV_per_atom": 9, "magnetic_order": "antiferromagnetic"}, "notes_on_the_results": {"notes": ["Carrier masses, by BoltzTraP2 on the DFT code's bands in r²SCAN without spin–orbit coupling, whose gap is 0.08 eV. They are averaged over the carriers in all of a band edge's valleys at 300 K, with one relaxation time, and over magnetic domains. The figures in these notes are only a guide, and aren't given as values.", "Electrons: 0.90 mₑ in the ab plane and 1.23 along c, with a harmonic mean of 0.99. Their density-of-states mass, with all bands and valleys, is 2.09 mₑ. At the edge's own wavevector, the next band of its spin lies 0.18 eV higher. Among the states within 0.1 eV of the edge, that vertical distance falls to zero.", "Holes: 0.81 mₑ in the ab plane and 1.12 along c, with a harmonic mean of 0.90. Their density-of-states mass, with all bands and valleys, is 1.54 mₑ. At the edge's own wavevector, the next band of its spin lies 0.26 eV lower. Among the states within 0.1 eV of the edge, that vertical distance falls to about 0.03 eV.", "The magnetic cell is twice as large as the crystal's primitive cell. That folds the bands, so the next band can be the same one, brought from another wavevector.", "With a gap under 0.1 eV the masses are unsure, since a slight error in the levels could close it, or change a light mass greatly.", "The remaining notes are on the crystal's structure and ground state.", "In its magnetic order, a distortion strains the crystal by up to 0.9% and shifts atoms by up to 0.03 Å, which is averaged out in the structure that is given.", "Without a U, the gap in r²SCAN of a compound with moments on an open d shell can be several times too narrow."]}, "run_times": {"this_property": ["r²SCAN single point with band energies, 9 runs (30 atoms, 72 k-points, spin-polarised): from 20 s (bands at 2 k-points) to 2.7 min (bands at 277 k-points) on 16 vCPUs, summing to 14 min.", "BoltzTraP2, band interpolation and Boltzmann transport (30 atoms, 10 bands, 688 irreducible k-points): 16 s on 4 vCPUs (AMD EPYC).", "Together these used 3.9 vCPU-hours."]}}